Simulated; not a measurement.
{"formula": "Rb2OsF6", "space_group": "P-3m1", "property": "refractive index and optical absorption", "method": {"name": "r²SCAN by independent particles, moved to HSE06's gap, without excitons, local fields, phonons or spin–orbit coupling", "program": "dft", "known_error": "We have no test on magnets, and in our tests on 54 other crystals with direct gaps over 1.2 eV, it missed the refractive index measured below the gap by 3% on average."}, "notes": ["Spin–orbit coupling, which is left out, may change the gap and this spectrum.", "The onsets share the error of HSE06's gap. In our one test on a magnet of a 4d or 5d metal HSE06's gap was about 2 eV wider than the measured one, and in 44 magnetic insulators of 3d metals it missed by 0.7 eV on average.", "The remaining notes are on the crystal's structure and ground state.", "The magnetic orders were compared without spin–orbit coupling, which is strong on Os, and can change which is lowest.", "r²SCAN can choose the wrong magnetic order, or give one to a crystal that really has none."], "caution": "Some of these results are doubtful; see the notes after them.", "values": {"refractive_index_at_long_wavelengths": 1.56, "electronic_permittivity": 2.42, "refractive_index_at_589_nm": 1.57, "refractive_index_at_589_nm_by_polarisation": {"across c": 1.58, "along c": 1.55}, "birefringence_at_long_wavelengths": 0.031, "birefringence_at_589_nm": 0.033, "abbe_number": null, "onset_of_direct_absorption_at_1_per_μm_eV": 3.76, "onset_above_band_gap_eV": 1.43, "onset_of_direct_absorption_at_10_per_μm_eV": 6.91, "direct_absorption_at_589_nm_per_μm": 0, "efficiency_of_an_ideal_solar_cell_0.5_μm_thick_by_direct_absorption_percent": 1.2}, "structure": {"cell": {"a": 5.989, "c": 4.738}, "sites": [["Rb", "2d", "1/3", "2/3", 0.2915], ["Os", "1a", 0, 0, 0], ["F", "6i", 0.1582, 0.8418, 0.7767]], "relaxed_in": "r²SCAN", "starting_structure": "a calculated one, made by putting other elements into a structure from the Materials Project or the Crystallography Open Database and relaxing it with the learned potential PET-OMat"}, "ground_state": {"method": "r²SCAN", "program": "dft", "energy_above_hull_meV_per_atom": 0, "magnetic_order": "antiferromagnetic"}, "notes_on_the_results": {"notes": ["Every transition is moved up by 1.58 eV, which makes the least direct gap 2.34 eV, as in HSE06. That is also its band gap.", "The transition across r²SCAN's least direct gap is forbidden or nearly so: its Kane energy 2|p|²/m is under 0.01 eV. No transition at that point up to 3.0 eV higher has a mean Kane energy of 1 eV.", "Direct absorption that is under 1 per μm, but can still matter in a thick piece, begins at the least direct gap of 2.34 eV.", "Some polarisation reaches 1 per μm at 2.95 eV, but from 3.13 to 3.75 eV none does, and only at 3.78 eV do they all. By axis, it is first reached at 3.76 eV across c and 3.02 eV along c. In between, the strongest absorption falls back to 0.00 per μm, at 3.29 eV.", "Up to 9 eV, the mean ε₂, smoothed by 0.1 eV, has peaks of 0.13 at 3.8 eV, 1.8 at 7.1 eV, 1.8 at 7.5 eV and 0.62 at 8.2 eV.", "The mean index rises by 0.0079 from 656 to 486 nm, for an Abbe number of 72.0, which doesn't count, since the crystal absorbs at or near those wavelengths.", "Sunlight (AM1.5G) offers 8.4 mA/cm² above the band gap of 2.34 eV, of which a film 500 nm thick on a mirror, with no reflection at its front, absorbs 0.7. With only the radiative loss of a perfect absorber with that gap, a film's efficiency would be 1.2%. That is as uncertain as the absorption near the edge.", "The shift exceeds the gap that it corrects, so the strength of the absorption near the edge is uncertain. Where that absorption is strong, the index is uncertain too, even at long wavelengths. In a magnet one shift for all transitions is crude, and those within an ion's own shell, which colour many such crystals, are missing. Its magnetic order, with its orbitals, has less symmetry than the given structure, and so adds to any difference between polarisations. Domains, or warmth, would average that part out. If p, d or f levels of Os form a band edge, spin–orbit coupling mixes them, which can brighten a weak or forbidden transition, though not one that parity forbids, and can shrink the spread between polarisations.", "The order of its spins splits polarisations that the given structure makes alike, so the spread of the onsets is unsure, and the birefringence may owe something to that order.", "A weaker band lies below the main absorption, and the onset at 1 per μm may be either's.", "The remaining notes are on the crystal's structure and ground state.", "In its magnetic order, a distortion strains the crystal by up to 2.1% and shifts atoms by up to 0.09 Å, which is averaged out in the structure that is given.", "Without a U, the gap in r²SCAN of a compound with moments on an open d shell can be several times too narrow.", "By the formula's charges, its Os has four 5d electrons, and in an octahedron spin–orbit coupling usually leaves such an ion with no moment (J = 0). So the real crystal may well have no moments on Os, and no order of them. In our tests K₂OsBr₆ and Ba₂YIrO₆ kept their moments even with the coupling, though both are really non-magnetic (Warzanowski et al., doi:10.1103/PhysRevB.108.125120, 2023; and Hammerath et al., arXiv:1707.06027, 2017)."]}, "run_times": {"this_property": ["HSE06 single point with band energies (18 atoms, 30 k-points, bands at 6 k-points, spin-polarised): 41 s on 16 vCPUs (AMD EPYC).", "r²SCAN single point with independent-particle optics (18 atoms, 144 k-points, 72-point k-mesh for the optics, 147 bands, k·p interpolation between the k-points, spin-polarised): 44 s on 16 vCPUs (AMD EPYC).", "r²SCAN single point with independent-particle optics (18 atoms, 144 k-points, 1 k-point for the optics, 35 empty bands, spin-polarised): 23 s on 16 vCPUs (AMD EPYC).", "Together these used 29 vCPU-minutes."]}}